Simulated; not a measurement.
{"formula": "RbBaUSe4", "space_group": "I4mm", "property": "orbital make-up of the electronic states", "method": {"name": "r²SCAN+rVV10, with Löwdin's projections of the states", "program": "our DFT code", "known_error": "In our tests on 61 crystals, our DFT code and VASP agreed within 0.05 eV on a centre and 1 point on a share nine times in ten, but another choice of orbitals often changes a share by 10 to 60% of itself, and typically moves a centre by 0.1 eV, or by 0.3 for an early metal's d and 0.7 for a metal's p."}, "notes": ["Our DFT code projects the states on free atoms' orbitals, made orthogonal by Löwdin's method, and our own script averages over energy, so counts and shares are approximate.", "A shell's centre is the mean energy of the middle 80% of its filled states, over all its element's atoms, and its marks are the means around their 10% and 90% points. Its count includes its share of the bonds, so a formally empty shell has one too.", "Energies are from the valence-band top, and states are counted down to −12 eV, or −17 for Rb 4p, Ba 5p, U 6d and Se 4p. A shell may have gaps between its marks, so its centre is a mean and needn't be a level. Weight in a distant band can pull a mark far out, and the centre too.", "In reality the 5f states of U are much changed by spin–orbit coupling and by correlation, which are left out, so their figures are only a rough guide.", "The shares of the highest filled and the lowest empty state are means over any states that are degenerate with them. Those within 0.3 eV can differ, since a flatter band nearby can outweigh that state.", "The rest of the states lies in shells that aren't named, such as most elements' outer s, or in no orbital, as between the atoms. Most metals' empty p shells aren't projected on, so their neighbours' counts and shares take in part of that weight.", "The empty d shell of Ba is projected on for the shares, and not for the counts.", "The d shells of Ba and U are wide enough to take in part of the neighbours' states, so their weight in the filled states can be too high.", "These states are calculated without spin–orbit coupling, which would split Ba 5p, Rb 4p and Se 4p.", "The remaining notes are on the crystal's structure and ground state.", "A partly filled 5f shell has several states in r²SCAN, and a calculation can end in one that is up to 0.1 eV per atom above the lowest, with another gap and another ranking of the magnetic orders.", "The ground state's moments on uranium are the spins alone, without the orbital moments that spin–orbit coupling brings. The real moments on uranium, and their order, may be quite different, or they may vanish.", "r²SCAN puts the filled 5f levels of uranium too high and the empty ones too low, so the real gap may be much wider than r²SCAN's.", "With spin–orbit coupling a gap in r²SCAN+rVV10 is usually too narrow, so it needn't be nearer the real one than the gap without.", "r²SCAN+rVV10 can choose the wrong magnetic order, or give one to a crystal that really has none."], "values": {"filled_shells": {"Rb 4p": {"electrons_per_atom": 6.0, "centre_eV": -10.39, "lower_mark_eV": -10.6, "upper_mark_eV": -10.3}, "Ba 5p": {"electrons_per_atom": 6.0, "centre_eV": -13.17, "lower_mark_eV": -13.4, "upper_mark_eV": -12.5}, "U 6d": {"electrons_per_atom": 2.8, "centre_eV": null, "lower_mark_eV": null, "upper_mark_eV": -1.7}, "U 5f": {"electrons_per_atom": 2.9, "centre_eV": -0.92, "lower_mark_eV": -2.2, "upper_mark_eV": -0.2}, "Se 4p": {"electrons_per_atom": 4.7, "centre_eV": -1.77, "lower_mark_eV": -3.2, "upper_mark_eV": -0.6}}, "shares_within_0.3_eV_of_the_valence_band_top_percent": {"U 5f": 54, "Se 4p": 43, "Ba 5d": 1, "the rest": 1}, "shares_within_0.3_eV_of_the_conduction_band_bottom_percent": {"U 5f": 81, "Se 4p": 11, "U 6d": 3, "Ba 5d": 1, "the rest": 4}, "shares_of_the_highest_filled_state_percent": {"Se 4p": 96, "U 5f": 2, "Ba 5d": 1, "the rest": 1}, "shares_of_the_lowest_empty_state_percent": {"U 5f": 80, "Se 4p": 7, "U 6d": 6, "Ba 5d": 2, "the rest": 4}}, "structure": {"cell": {"a": 5.409, "c": 16.51}, "sites": [["Rb", "2a", 0, 0, 0], ["Ba", "2a", 0, 0, 0.281], ["U", "2a", 0, 0, 0.6383], ["Se", "2a", 0, 0, 0.4773], ["Se", "2a", 0, 0, 0.802], ["Se", "4b", 0, 0.5, 0.1471]], "relaxed_in": "r²SCAN+rVV10", "starting_structure": "a calculated one from the Alexandria database"}, "ground_state": {"method": "r²SCAN+rVV10", "program": "our DFT code", "energy_above_hull_meV_per_atom": 39, "magnetic_order": "antiferromagnetic"}, "notes_on_the_results": {"notes": ["Part of U 6d lies far down, among the s bands, which pull its lower mark down to −12.2 eV, and can pull its centre too, which comes out at −4.24 eV, so neither is given as a value.", "The highest energy at which Rb 4p holds most of the states is −10.28 eV, and the next band begins 6.00 eV above that. The highest energy at which Ba 5p holds most of the states is −13.08 eV, and the next band begins 0.35 eV above that."]}, "run_times": {"this_property": ["Our DFT code, r²SCAN+rVV10 single point with density of states, 2 runs (14 atoms, 100 k-points, 8×8×8 k-mesh for the density of states, spin-polarised): 3.2 to 3.5 min each on 16 vCPUs (Intel Xeon).", "Of these, the runs added for the analysis of the shells (methods run: r²SCAN+rVV10) used 51 vCPU-minutes.", "Of these, the runs added for the analysis of the band edges (methods run: r²SCAN+rVV10) used 56 vCPU-minutes.", "A calculation may also rest on runs that weren't added for it."]}}